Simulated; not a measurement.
{"material": "amorphous SiO₂/largely crystalline HfO₂ with an oxide layer of 75% P and 25% Dy", "family": "dipole layers between amorphous silica and largely crystalline hafnia", "design": {"dopant": "Dy", "codopant": "P", "share": 75}, "added_cations_1e14_per_cm2": {"Dy": 1.81, "P": 5.44}, "method": "Learned potentials made this structure. NEP89 quenched the two films, and PET-MAD relaxed them, and then, with every mass set to 25 u, melted the middle of the stack at 5000 K, held it at 3200 K for 4.5 ps, cooled it to 1400 K in 9 ps and then to 100 K, and relaxed it. r²SCAN in our DFT code at 500 eV (PAW, Γ point, dipole correction) then relaxed it for up to 12 steps, towards 0.12 eV/Å. Atoms tagged 0 stayed where the potentials put them, and those tagged 2 moved as one body. The undoped stacks' and crystalline oxides' values were calculated beforehand in our DFT code, with the same PAW files. A threshold shift is the vacuum step of a blank, which is the same stack with a layer of HfO₂, less this stack's. The learned potential is poor for open 4f shells, so it melted Y in place of Dy, and only the DFT relaxation tells the two apart. There Dy is trivalent, with its 4f electrons held in the core, so their levels are left out of the gap. In trials with P alone, no chain of bonds joined the silica to the hafnia in 3 of 16 cells. The shift of such a cell is that of two separate faces with the oxide between them, and not of a bonded gate stack.", "check_against_measurements": "This method missed its check: for six elements, differences between mean shifts were 0.32 V off, where 0.25 was allowed and predicting no change gives 0.44. That supports a large change's direction, and not its size. The other quantities are unchecked. Measured with Dy alone, in other stacks: about −0.25 V from a 1 nm cap, of which an unknown share reached the interface (Van Elshocht et al., Journal of Vacuum Science and Technology B 27, 209, 2009). No measured shift was compared for P.", "limits": "There is no silicon channel, gate metal or fixed charge, and the layer was put at the interface by hand. The potentials have no explicit long-range electrostatics. PET-MAD's energies favour large dipoles more than r²SCAN's do, so it probably exaggerates differences between layers. The slab's free faces can set its gap. The melt's height is fixed by an assumed volume for each oxide, which the added thickness mostly repeats.", "note": "This is one small glass. Its step scatters from glass to glass by 0.6 to 1.2 V, depending on the layer, so only the mean of many is a prediction. A state's shares are as our DFT code divides it among the atoms, and another division would give other shares.", "caution": "Some of these results are doubtful; see the notes after them.", "zero_of_the_shifts": "The blank only adds HfO₂ to HfO₂, which should shift nothing, yet its vacuum step lies 0.26 ± 0.05 V from that of the stack with no layer, for an unknown cause. So the zero of these shifts is unsure by about that much, and those from the blank were mostly more negative than the measured ones.", "threshold_shift_of_all_cells_V": {"mean": -0.463, "standard_error": 0.103, "cells": 126, "mean_from_the_stack_with_no_layer": -0.189}, "r2SCAN": {"vacuum_step_hafnia_less_silica_eV": 0.075, "slab_gap_eV": 4.04, "highest_filled_state_shares": {"O": 0.95, "Si": 0.0, "Hf": 0.05, "Dy": 0.0, "P": 0.0}, "lowest_empty_state_shares": {"O": 0.72, "Si": 0.23, "Hf": 0.01, "Dy": 0.02, "P": 0.02}, "threshold_shift_V": -1.72, "largest_force_left_eV_per_angstrom": 0.373, "dopants": {"Dy": {"effective_coordination_number": 3.81, "oxygen_bond_angstrom": 2.159, "share_of_its_oxygens_on_Si": 0.25, "share_of_its_oxygens_on_Hf": 0.25}, "P": {"effective_coordination_number": 3.9, "oxygen_bond_angstrom": 1.541, "share_of_its_oxygens_on_Si": 0.17, "share_of_its_oxygens_on_Hf": 0.57}}, "Si_O_Si_bridges": 45, "oxygens_on_one_Si": 6, "O_O_bonds": 0}, "structure_from_the_learned_potentials": {"cell_angstrom": [10.5, 10.5, 30.0], "elements": "O Si Si O O Si Si O O Si O O Si O O O O O Si O O O O O O O O O Si O O Si O O O Si Si O O O Si O O O Si O O Si O O Si Si Si O Si O O O O Si O O Si Si Si O Si Si O O O O O O Hf O Hf Hf O O O O Hf Hf O Hf O O O O O O Hf Hf O O Hf Hf O O Hf O O Hf Hf O O O O Hf Hf O O Hf O O Hf O O O O O Hf O O Hf O Hf O Hf O O O O Hf O O O Hf O O O O Hf O Dy O P O O Dy P O O O O O P P O O O O O P O P O O O", "tags": "01110100000101101000111101010101000000001111011110100011100101011101100111221122212122111222121122112212222111121121112212121211122222121122112111111111111111111111111111", "positions_angstrom": [[0.079, 10.281, 7.648], [6.449, 2.026, 13.888], [6.95, 5.634, 10.676], [1.665, 3.504, 9.686], [1.404, 2.57, 7.444], [6.637, 3.24, 9.054], [5.028, 10.358, 7.012], [2.867, 2.865, 5.334], [10.083, 4.404, 7.668], [9.795, 4.608, 6.056], [2.537, 8.238, 8.416], [6.116, 1.958, 12.254], [1.362, 2.436, 5.823], [0.635, 8.87, 10.165], [4.454, 0.332, 10.968], [9.0, 10.304, 5.489], [7.68, 6.951, 10.143], [5.268, 10.115, 8.591], [1.043, 3.939, 8.244], [8.203, 4.44, 5.705], [8.652, 9.167, 9.146], [5.689, 6.124, 11.584], [1.186, 2.068, 11.777], [0.738, 7.464, 12.404], [4.459, 1.349, 6.709], [0.104, 10.303, 12.279], [0.972, 0.906, 5.432], [4.554, 8.171, 10.235], [0.024, 10.211, 6.01], [1.684, 4.723, 12.043], [4.045, 9.175, 6.479], [4.886, 1.902, 11.18], [6.815, 3.069, 7.488], [0.403, 8.743, 5.489], [2.076, 5.134, 7.849], [9.358, 0.05, 8.7], [3.682, 5.298, 8.071], [0.218, 3.483, 5.296], [10.279, 6.094, 5.606], [7.656, 1.917, 5.369], [4.33, 6.685, 10.813], [9.907, 4.32, 10.536], [7.988, 2.803, 9.88], [3.601, 2.865, 11.49], [0.621, 7.326, 6.229], [3.974, 5.593, 9.66], [7.739, 4.554, 11.699], [5.195, 9.653, 10.134], [6.672, 9.426, 10.778], [2.228, 7.192, 6.019], [0.039, 8.768, 11.692], [4.264, 2.882, 6.18], [7.805, 0.562, 6.234], [8.265, 0.832, 7.779], [10.362, 1.22, 11.504], [5.454, 2.4, 9.726], [6.524, 4.826, 9.363], [6.435, 10.212, 6.23], [4.238, 3.925, 7.437], [1.651, 6.305, 11.65], [4.31, 6.599, 7.318], [1.294, 6.451, 10.066], [3.308, 7.849, 7.028], [2.042, 3.334, 11.236], [1.144, 7.746, 9.09], [9.918, 0.891, 9.973], [7.058, 3.302, 5.917], [7.958, 8.518, 10.44], [3.182, 6.782, 11.92], [5.545, 3.432, 5.3], [0.199, 7.421, 7.814], [8.942, 8.487, 11.714], [5.419, 3.247, 18.529], [3.514, 1.325, 19.139], [4.135, 3.732, 23.178], [0.253, 3.735, 24.653], [0.33, 5.142, 20.482], [9.078, 4.966, 16.984], [5.55, 5.487, 22.696], [3.021, 5.482, 22.89], [2.695, 0.231, 24.701], [6.709, 5.736, 19.004], [6.798, 1.981, 24.279], [0.486, 1.855, 20.555], [8.272, 5.483, 22.891], [6.799, 8.981, 24.279], [7.015, 9.19, 19.273], [9.373, 0.234, 21.012], [1.46, 3.575, 20.128], [7.944, 7.231, 24.703], [5.504, 3.735, 24.651], [5.548, 1.985, 22.693], [5.126, 2.1, 20.228], [1.55, 8.98, 24.28], [9.033, 6.326, 15.209], [4.092, 5.61, 19.188], [1.549, 5.481, 24.281], [4.136, 7.232, 23.18], [1.391, 8.663, 18.674], [2.353, 0.037, 17.352], [1.549, 1.981, 24.279], [0.254, 0.235, 24.652], [4.358, 7.135, 17.265], [9.386, 3.732, 23.179], [9.386, 7.234, 23.179], [0.253, 7.237, 24.655], [0.299, 1.986, 22.695], [9.629, 3.64, 21.098], [4.856, 6.12, 15.072], [5.249, 4.882, 17.617], [5.484, 5.661, 20.608], [3.022, 8.981, 22.891], [2.454, 6.638, 15.712], [8.304, 0.345, 19.254], [7.945, 0.231, 24.701], [1.542, 7.031, 20.625], [0.373, 9.999, 17.486], [9.507, 9.068, 18.926], [2.694, 7.229, 24.703], [3.021, 1.984, 22.89], [9.5, 7.262, 20.956], [8.271, 8.983, 22.891], [8.141, 7.294, 19.461], [2.695, 3.731, 24.704], [10.213, 1.095, 18.684], [9.385, 0.233, 23.178], [6.981, 1.526, 19.983], [5.493, 9.004, 20.613], [8.901, 2.977, 16.495], [4.134, 0.233, 23.178], [5.503, 0.236, 24.652], [0.3, 5.487, 22.696], [8.271, 1.983, 22.889], [5.503, 7.235, 24.654], [0.438, 8.909, 20.526], [0.3, 8.985, 22.695], [6.769, 7.31, 20.942], [9.527, 5.41, 18.879], [6.8, 5.481, 24.28], [5.55, 8.985, 22.696], [4.247, 7.374, 20.948], [4.705, 0.238, 21.122], [7.945, 3.731, 24.703], [2.907, 7.324, 19.2], [1.737, 6.061, 18.083], [5.94, 9.894, 15.799], [7.985, 1.511, 14.606], [2.004, 5.396, 16.734], [7.058, 4.992, 16.505], [9.139, 2.322, 11.982], [6.826, 5.55, 14.446], [8.727, 1.518, 16.011], [3.87, 9.256, 19.106], [10.012, 8.596, 16.098], [8.429, 7.133, 17.354], [6.401, 3.577, 14.211], [7.556, 8.329, 15.301], [8.791, 7.699, 15.953], [3.61, 0.106, 18.246], [10.074, 0.812, 15.932], [0.652, 4.858, 16.284], [4.172, 8.545, 15.192], [1.451, 0.137, 20.723], [3.226, 4.499, 16.762], [8.788, 3.515, 11.012], [4.663, 3.819, 21.113], [3.98, 7.169, 15.773], [5.487, 0.948, 14.537], [4.875, 0.181, 17.418], [7.836, 0.688, 17.008]]}, "structure_after_r2SCAN": {"cell_angstrom": [10.5, 10.5, 30.0], "elements": "O Si Si O O Si Si O O Si O O Si O O O O O Si O O O O O O O O O Si O O Si O O O Si Si O O O Si O O O Si O O Si O O Si Si Si O Si O O O O Si O O Si Si Si O Si Si O O O O O O Hf O Hf Hf O O O O Hf Hf O Hf O O O O O O Hf Hf O O Hf Hf O O Hf O O Hf Hf O O O O Hf Hf O O Hf O O Hf O O O O O Hf O O Hf O Hf O Hf O O O O Hf O O O Hf O O O O Hf O Dy O P O O Dy P O O O O O P P O O O O O P O P O O O", "tags": "01110100000101101000111101010101000000001111011110100011100101011101100111221122212122111222121122112212222111121121112212121211122222121122112111111111111111111111111111", "positions_angstrom": [[0.079, 10.281, 7.648], [5.083, 2.625, 13.676], [6.898, 5.597, 10.725], [1.427, 3.549, 9.72], [1.404, 2.57, 7.444], [6.518, 3.218, 9.045], [5.028, 10.358, 7.012], [2.867, 2.865, 5.334], [10.083, 4.404, 7.668], [9.795, 4.608, 6.056], [2.537, 8.238, 8.416], [5.645, 2.193, 12.174], [1.362, 2.436, 5.823], [0.604, 8.888, 10.154], [4.334, 0.311, 10.891], [9.0, 10.304, 5.489], [7.648, 6.898, 10.148], [5.268, 10.115, 8.591], [1.043, 3.939, 8.244], [8.203, 4.44, 5.705], [8.617, 9.165, 9.13], [5.634, 6.198, 11.569], [0.95, 2.134, 11.868], [0.743, 7.519, 12.401], [4.459, 1.349, 6.709], [0.019, 10.303, 12.293], [0.972, 0.906, 5.432], [4.417, 8.194, 10.246], [0.024, 10.211, 6.01], [1.532, 4.761, 12.079], [4.045, 9.175, 6.479], [4.604, 1.927, 10.987], [6.815, 3.069, 7.488], [0.403, 8.743, 5.489], [2.076, 5.134, 7.849], [9.358, 0.05, 8.7], [3.682, 5.298, 8.071], [0.218, 3.483, 5.296], [10.279, 6.094, 5.606], [7.656, 1.917, 5.369], [4.281, 6.691, 10.782], [9.709, 4.176, 10.62], [7.768, 2.679, 9.944], [3.311, 2.839, 11.273], [0.621, 7.326, 6.229], [3.932, 5.587, 9.656], [7.549, 4.448, 11.728], [5.14, 9.64, 10.122], [6.606, 9.356, 10.761], [2.228, 7.192, 6.019], [-0.004, 8.789, 11.686], [4.264, 2.882, 6.18], [7.805, 0.562, 6.234], [8.265, 0.832, 7.779], [10.193, 1.212, 11.553], [5.247, 2.384, 9.556], [6.435, 4.797, 9.401], [6.435, 10.212, 6.23], [4.238, 3.925, 7.437], [1.609, 6.329, 11.688], [4.31, 6.599, 7.318], [1.339, 6.49, 10.09], [3.308, 7.849, 7.028], [1.783, 3.364, 11.261], [1.139, 7.766, 9.095], [9.869, 0.894, 9.984], [7.058, 3.302, 5.917], [7.918, 8.478, 10.413], [3.194, 6.698, 11.99], [5.545, 3.432, 5.3], [0.199, 7.421, 7.814], [8.917, 8.46, 11.667], [3.1, 3.804, 18.362], [1.305, 1.784, 18.835], [1.729, 4.266, 23.044], [-2.153, 4.269, 24.518], [-2.039, 5.68, 20.401], [6.884, 5.573, 16.858], [3.145, 6.021, 22.561], [0.615, 6.016, 22.756], [0.289, 0.765, 24.566], [4.412, 6.258, 18.855], [4.393, 2.515, 24.144], [-1.863, 2.4, 20.458], [5.866, 6.016, 22.756], [4.394, 9.514, 24.144], [4.729, 9.726, 19.176], [7.0, 0.771, 20.896], [-0.896, 4.132, 20.024], [5.538, 7.764, 24.568], [3.098, 4.269, 24.516], [3.142, 2.519, 22.559], [2.771, 2.624, 20.061], [-0.856, 9.513, 24.146], [6.805, 6.968, 15.072], [1.813, 6.192, 18.974], [-0.856, 6.015, 24.146], [1.73, 7.766, 23.045], [-0.822, 9.308, 18.684], [0.16, 0.418, 17.089], [-0.856, 2.515, 24.144], [-2.152, 0.769, 24.517], [2.168, 7.709, 17.004], [6.981, 4.266, 23.044], [6.98, 7.767, 23.044], [-2.153, 7.77, 24.52], [-2.107, 2.52, 22.56], [7.236, 4.189, 20.95], [2.68, 6.565, 14.882], [3.008, 5.426, 17.44], [3.138, 6.184, 20.452], [0.616, 9.515, 22.756], [0.291, 7.206, 15.404], [5.995, 0.865, 19.13], [5.539, 0.764, 24.567], [-0.806, 7.516, 20.445], [-1.854, 10.525, 17.438], [7.235, 9.581, 18.814], [0.288, 7.763, 24.569], [0.615, 2.518, 22.755], [7.143, 7.801, 20.846], [5.865, 9.516, 22.756], [5.805, 7.842, 19.332], [0.29, 4.265, 24.57], [7.946, 1.598, 18.632], [6.979, 0.767, 23.043], [4.612, 2.025, 19.79], [3.16, 9.548, 20.48], [6.91, 3.561, 16.767], [1.729, 0.766, 23.043], [3.097, 0.77, 24.517], [-2.105, 6.02, 22.562], [5.866, 2.517, 22.754], [3.097, 7.769, 24.52], [-1.896, 9.448, 20.446], [-2.106, 9.519, 22.56], [4.413, 7.83, 20.796], [7.258, 6.053, 18.73], [4.394, 6.015, 24.146], [3.144, 9.519, 22.561], [1.892, 7.916, 20.808], [2.316, 0.767, 20.964], [5.54, 4.265, 24.568], [0.597, 7.87, 19.064], [-0.508, 6.782, 17.752], [3.715, 10.473, 15.409], [6.39, 2.367, 14.65], [-0.219, 6.025, 16.46], [4.881, 5.443, 16.304], [8.897, 2.183, 12.032], [4.714, 6.153, 14.271], [6.852, 2.163, 16.12], [1.716, 9.747, 18.846], [7.736, 9.212, 16.01], [6.072, 7.746, 17.193], [4.744, 4.185, 13.644], [5.332, 8.955, 15.103], [6.52, 8.318, 15.831], [1.418, 0.558, 17.954], [8.211, 1.502, 16.006], [-1.574, 5.489, 16.014], [2.075, 9.016, 14.835], [-0.896, 0.693, 20.674], [0.965, 5.086, 16.558], [8.566, 3.398, 11.084], [2.288, 4.35, 20.942], [1.833, 7.685, 15.517], [3.951, 1.588, 14.106], [2.654, 0.666, 17.07], [5.845, 1.24, 16.878]]}, "notes_on_the_results": {"known_limit": "Where our DFT code holds a lanthanide's 4f shell in the core, it uses pslibrary's PAW files with an added f projector. That projector was set by agreement with VASP, so a repeat in VASP isn't wholly independent. "}, "run_times": ["melt and quench of 2 cells with the learned potential PET-MAD, 64 runs (170 atoms): 3,767 to 6,128 s each on 4 vCPUs (AMD EPYC).", "r²SCAN relaxation in our DFT code, 128 runs (170 atoms): 126 to 942 s each on 16 vCPUs (AMD EPYC, Intel Xeon).", "HSE06 single point in our DFT code, 4 runs (170 atoms): 458 to 932 s each on 16 vCPUs (AMD EPYC, Intel Xeon)."]}